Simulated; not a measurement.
{"formula": "Na4Ca2SiAs4", "space_group": "Cc", "property": "electric field gradients and quadrupole couplings", "method": {"name": "r²SCAN+rVV10", "program": "dft", "known_error": "In our tests on 74 crystals, 83 quadrupole couplings of various elements lay typically 10% from the measured ones, and within 25% four times in five, though small ones can be far off."}, "notes": ["The gradients are for atoms at rest. Vzz is the tensor's principal value of largest size. A coupling is the size of eQVzz/h, for the isotope's tabulated quadrupole moment Q (Stone, IAEA, INDC(NDS)-0833, 2021). A site's number counts its element's sites in the structure's order."], "caution": "Some of these results are doubtful; see the notes after them.", "structure": {"cell": {"a": 9.344, "b": 16.105, "c": 7.108, "beta": 92.06}, "sites": [["Na", "4a", 0, 0.0726, 0], ["Na", "4a", 0.0787, 0.4241, 0.5484], ["Na", "4a", 0.0781, 0.2353, 0.7102], ["Na", "4a", 0.2939, 0.3538, 0.0251], ["Ca", "4a", 0.2853, 0.0235, 0.7065], ["Ca", "4a", 0.5016, 0.2383, 0.711], ["Si", "4a", 0.293, 0.1662, 0.3235], ["As", "4a", 0.0804, 0.0956, 0.4136], ["As", "4a", 0.2853, 0.3044, 0.429], ["As", "4a", 0.2912, 0.1626, 0.988], ["As", "4a", 0.4966, 0.0936, 0.4476]], "relaxed_in": "r²SCAN+rVV10", "starting_structure": "a calculated one from the Materials Project"}, "values": {"sites": {"Na1": {"Vzz_1e21_V_per_m2": -1.08, "asymmetry": 0.65, "isotope": "23Na", "quadrupole_coupling_size_MHz": 2.71, "highest_NQR_line_MHz": 1.45}, "Na2": {"Vzz_1e21_V_per_m2": -0.79, "asymmetry": 0.94, "isotope": "23Na", "quadrupole_coupling_size_MHz": 1.99, "highest_NQR_line_MHz": 1.13}, "Na3": {"Vzz_1e21_V_per_m2": -0.37, "asymmetry": 0.26, "isotope": "23Na", "quadrupole_coupling_size_MHz": 0.927, "highest_NQR_line_MHz": 0.469}, "Na4": {"Vzz_1e21_V_per_m2": 0.81, "asymmetry": 0.87, "isotope": "23Na", "quadrupole_coupling_size_MHz": 2.04, "highest_NQR_line_MHz": 1.14}, "Ca1": {"Vzz_1e21_V_per_m2": -1.31, "asymmetry": 0.94, "isotope": "43Ca", "quadrupole_coupling_size_MHz": 1.29, "highest_NQR_line_MHz": 0.251}, "Ca2": {"Vzz_1e21_V_per_m2": 2.04, "asymmetry": 0.44, "isotope": "43Ca", "quadrupole_coupling_size_MHz": 2.02, "highest_NQR_line_MHz": 0.423}, "Si": {"Vzz_1e21_V_per_m2": -0.92, "asymmetry": 0.77}, "As1": {"Vzz_1e21_V_per_m2": 16.1, "asymmetry": 0.11, "Vzz_axis": "towards a neighbouring Si", "isotope": "75As", "quadrupole_coupling_size_MHz": 121, "highest_NQR_line_MHz": 60.6}, "As2": {"Vzz_1e21_V_per_m2": 16.5, "asymmetry": 0.14, "Vzz_axis": "towards a neighbouring Si", "isotope": "75As", "quadrupole_coupling_size_MHz": 124, "highest_NQR_line_MHz": 62.3}, "As3": {"Vzz_1e21_V_per_m2": 12.6, "asymmetry": 0.14, "Vzz_axis": "along c (towards a neighbouring Si)", "isotope": "75As", "quadrupole_coupling_size_MHz": 94.6, "highest_NQR_line_MHz": 47.5}, "As4": {"Vzz_1e21_V_per_m2": 16.5, "asymmetry": 0.05, "Vzz_axis": "towards a neighbouring Si", "isotope": "75As", "quadrupole_coupling_size_MHz": 124, "highest_NQR_line_MHz": 61.9}}}, "ground_state": {"method": "r²SCAN+rVV10", "program": "dft", "energy_above_hull_meV_per_atom": 0, "magnetic_order": "none"}, "notes_on_the_results": {"notes": ["By Löwdin's projections, As1's p orbital along the axis of Vzz holds 1.19 electrons, and the two across it 1.57 each on average; As2's p orbital along the axis of Vzz holds 1.19 electrons, and the two across it 1.59 each on average; As4's p orbital along the axis of Vzz holds 1.19 electrons, and the two across it 1.56 each on average. These counts move charge from anions to cations, so they compare only between sites with like neighbours, and to about 0.03 electron. In our tests such counts followed large changes of a gradient, but not always those of about 10%.", "Where the asymmetry is near 1, Vzz's sign and axis say little.", "The remaining notes are on the crystal's structure and ground state.", "At its size, the gap in r²SCAN+rVV10 is typically 20 to 40% too narrow, by our tests, and can be under half the real one."]}, "run_times": {"this_property": ["r²SCAN+rVV10 single point with electric field gradients (22 atoms, 80 k-points): 43 s on 16 vCPUs (Intel Xeon).", "r²SCAN+rVV10 single point (22 atoms, 80 k-points): 70 s on 16 vCPUs (Intel Xeon).", "Together these used 30 vCPU-minutes."]}}